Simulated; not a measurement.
{"formula": "YRuO3", "space_group": "Pnma", "property": "dielectric response", "method": {"name": "PBEsol+U (U = 3.5 eV on Ru) perturbation theory, at 0 K, in its magnetic order", "program": "dft", "known_error": "In our tests of PBEsol on magnetic insulators, nearly all with a U, the electronic permittivity was typically 17% above the measured one (17 crystals, whose mean errors ran from 5 to 40%), and the static one typically 15% off, mostly too high, and at worst by about 43% (19, many measured at room temperature), but no tested crystal had a moment on a 4d or 5d metal."}, "notes": ["The indices and the reflectance, at normal incidence, hold well below the gap and above the vibrations, and the polarisability is by Clausius and Mossotti's relation. A single permittivity is a mean over directions, and the single index and the reflectance follow from the mean electronic permittivity. The principal indices are listed lowest first, and the birefringence is their spread.", "Tensors have x along a and y in the plane of a and b, and a Born tensor is that of the atom at its site's listed position, with a row for each direction of the field. An element's sites are numbered in the structure's order.", "The listed frequencies are harmonic, at Γ and transverse, with each degenerate set given once. Stability away from Γ wasn't calculated.", "The remaining notes are on the crystal's structure and ground state.", "r²SCAN can choose the wrong magnetic order, or give one to a crystal that really has none."], "caution": "Some of these results are doubtful; see the notes after them.", "values": {"static_permittivity": 16.5, "electronic_permittivity": 7.24, "ionic_permittivity": 9.23, "refractive_index": 2.69, "principal_refractive_indices": [2.659, 2.701, 2.712], "birefringence": 0.053, "reflectance_below_the_gap": 0.21, "electronic_polarisability_Å3_per_formula_unit": 9.12, "static_permittivity_tensor": [[13.6, 0, 0], [0, 18.7, 0], [0, 0, 17.1]], "electronic_permittivity_tensor": [[7.36, 0, 0], [0, 7.07, 0], [0, 0, 7.29]], "born_charges_e": [{"site": "Y", "mean": 4.01, "tensor": [[4.03, 0, 0.15], [0, 3.88, 0], [0.43, 0, 4.13]]}, {"site": "Ru", "mean": 2.5, "tensor": [[2.23, -0.67, -1.11], [-0.98, 2.75, -0.81], [-0.46, -0.21, 2.52]]}, {"site": "O1", "mean": -2.24, "tensor": [[-1.48, 0, -0.75], [0, -3.35, 0], [-0.71, 0, -1.88]]}, {"site": "O2", "mean": -2.14, "tensor": [[-2.39, 0.03, 0.84], [0.03, -1.64, -0.04], [0.88, -0.11, -2.38]]}], "infrared_active_frequencies_cm-1": [134, 146, 159, 176, 179, 207, 237, 254, 258, 273, 281, 283, 317, 339, 460, 472, 482, 487, 517, 544, 544, 565, 566, 582, 588], "permittivity_that_each_adds": [0.1, 0.59, 0.02, 1.83, 1.9, 0.76, 0.05, 0.02, 0.01, 0.07, 0.18, 0.67, 0.14, 0.02, 0.09, 0.12, 0.09, 0.48, 0.31, 0.21, 0.07, 0.01, 0.38, 0.67, 0.46], "other_optical_frequencies_cm-1": [103, 133, 143, 147, 147, 151, 170, 177, 225, 226, 255, 266, 279, 288, 314, 351, 370, 423, 447, 463, 475, 488, 489, 524, 543, 582, 582, 590, 598, 621, 649, 659], "highest_polar_longitudinal_frequency_cm-1": 676}, "structure": {"cell": {"a": 5.897, "b": 7.504, "c": 5.168}, "sites": [["Y", "4c", 0.0809, 0.25, 0.4678], ["Ru", "4a", 0, 0, 0], ["O", "4c", 0.4403, 0.25, 0.6303], ["O", "8d", 0.1877, 0.5583, 0.6774]], "relaxed_in": "r²SCAN", "starting_structure": "a calculated one from the Materials Cloud three-dimensional crystals database, as copied in the data set Massive Atomic Diversity"}, "ground_state": {"method": "r²SCAN", "program": "dft", "energy_above_hull_meV_per_atom": 76, "magnetic_order": "antiferromagnetic"}, "notes_on_the_results": {"notes": ["Perturbation theory here doesn't take r²SCAN with spin, so the crystal was relaxed again in PBEsol+U, with a U of 3.5 eV on Ru. These results are for that crystal, and the structure that is given is the one from which it began. The new cell is 1.0% smaller, and its gap on the k-mesh is 1.42 eV.", "Of the 9.23 that the ions add to the mean permittivity, 1.90 comes from the vibration at 179 cm⁻¹ (kinetic energy 59% Y, 30% Ru and 11% O), 1.83 from that at 176 cm⁻¹ (50% Y and 41% Ru) and 0.76 from that at 207 cm⁻¹ (51% Y and 40% Ru). The lowest vibration that adds 0.1 or more is at 134 cm⁻¹ (62% Y and 31% Ru), and adds 0.10. The polar vibrations' mean frequency, weighted by what each adds and taken over inverse squares, is 218 cm⁻¹.", "The lowest optical vibration's kinetic energy is 62% Y, 20% O and 18% Ru, and the highest one's 99% O.", "With so narrow a gap the electronic permittivity can be far off.", "Whether it has a gap depends on its magnetic state, since it is a metal in at least one other that was tried.", "The structure's symmetry forbids piezoelectricity.", "The remaining notes are on the crystal's structure and ground state.", "Without a U, the gap in r²SCAN of a compound with moments on an open d shell can be several times too narrow.", "The ground state leaves out spin–orbit coupling, which is strong on Ru, and can change or remove the moments, and with them the order and any gap."]}, "run_times": {"this_property": ["PBEsol+U single point, 4 runs (20 atoms, spin-polarised): from 10 s (24 k-points, light settings) to 47 s (54 k-points) on 4 vCPUs (Intel Xeon), summing to 1.7 min.", "PBEsol+U single point (20 atoms, 180 k-points, spin-polarised): 30 s on 16 vCPUs (AMD EPYC).", "PBEsol+U search for the lowest filling of the orbitals, 2 runs (20 atoms, 18 k-points, spin-polarised, light settings): 20 s to 3.6 min each on 4 vCPUs (Intel Xeon).", "PBEsol+U relaxation (20 atoms, 54 k-points, spin-polarised, 6 steps): 28 s on 16 vCPUs (AMD EPYC).", "PBEsol+U single point with band energies, 3 runs (20 atoms, 180 k-points, spin-polarised): from 11 s (bands at 30 k-points) to 47 s (bands at 97 k-points) on 16 vCPUs, summing to 72 s.", "PBEsol+U DFPT Γ-point phonons, permittivity and Born charges with their ground state (20 atoms, 96 k-points, 384-point k-mesh for the field's response in a reduced basis, spin-polarised): 15 min on 16 vCPUs (AMD EPYC).", "Together these used 5.0 vCPU-hours."]}}